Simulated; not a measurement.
{"series": "La on In in In₂O₃", "what_changes": "the dopant's concentration, and with it the shape of its ordered array", "about": "These values are gathered from the members' own records, and the series may have further members that aren't given here. A pair of members is compared in the methods that have both. The methods disagree on it if two put it in opposite orders, each by more than any stated margin, and it's otherwise too close to tell if one is within that margin. Signs are counted likewise. A percentage is null where the mean size is within the margin. Agreement between methods doesn't show that they're right.", "quantities": [{"quantity": "free electrons for each dopant, with holes negative", "methods_and_checks": ["Plane-wave PAW calculations in VASP 6.6.1 (our patched build) of ordered supercells with the undoped lattice, on r²SCAN's structures (with rVV10 in a layered host), with no spin–orbit coupling. Our own script unfolds their bands onto the host's."], "members": [{"member": "1.56% of the In sites (4.8×10²⁰ cm⁻³)", "note": "It takes the site In 24d, beside 6 O. Another site or form lies close, and the other methods might prefer it. ", "r²SCAN": 0.0, "TASK": 0.0, "LAK": 0.0}, {"member": "3.12% of the In sites (9.5×10²⁰ cm⁻³)", "note": "It takes the site In 24d, beside 6 O. Another site or form lies close, and the other methods might prefer it. ", "HSE06": 0.0, "r²SCAN": 0.0, "TASK": 0.0, "LAK": 0.0}, {"member": "6.25% of the In sites (1.9×10²¹ cm⁻³)", "note": "It takes the site In 24d, beside 6 O. Another site or form lies close, and the other methods might prefer it. In r²SCAN, TASK and LAK other states lie between the host's edges, so the cell's own gap is narrower.", "HSE06": 0.0, "r²SCAN": 0.0, "TASK": 0.0, "LAK": 0.0}], "agreement": {"margin": 0.15, "all methods": {"on_each_member's_sign": {"agree": 0, "disagree": 0, "too_close_to_tell": 3}, "on_each_pair's_order": {"agree": 0, "disagree": 0, "too_close_to_tell": 3}}, "TASK against r²SCAN": {"on_each_member's_sign": {"agree": 0, "disagree": 0, "too_close_to_tell": 3}, "on_each_pair's_order": {"agree": 0, "disagree": 0, "too_close_to_tell": 3}, "mean_difference": 0.0, "mean_absolute_difference_as_percent_of_the_mean_size": null, "mean_absolute_difference_in_changes_between_members_as_percent_of_their_mean_size": null}, "LAK against r²SCAN": {"on_each_member's_sign": {"agree": 0, "disagree": 0, "too_close_to_tell": 3}, "on_each_pair's_order": {"agree": 0, "disagree": 0, "too_close_to_tell": 3}, "mean_difference": 0.0, "mean_absolute_difference_as_percent_of_the_mean_size": null, "mean_absolute_difference_in_changes_between_members_as_percent_of_their_mean_size": null}, "HSE06 against r²SCAN": {"on_each_member's_sign": {"agree": 0, "disagree": 0, "too_close_to_tell": 2}, "on_each_pair's_order": {"agree": 0, "disagree": 0, "too_close_to_tell": 1}, "mean_difference": 0.0, "mean_absolute_difference_as_percent_of_the_mean_size": null, "mean_absolute_difference_in_changes_between_members_as_percent_of_their_mean_size": null}}}, {"quantity": "the gap between the cell's own filled and empty bands, at the undoped lattice, in eV", "methods_and_checks": ["Plane-wave PAW calculations in VASP 6.6.1 (our patched build) of ordered supercells with the undoped lattice, on r²SCAN's structures (with rVV10 in a layered host), with no spin–orbit coupling. Our own script unfolds their bands onto the host's. It's over the k-points that were run, and counts the dopant's own bands. It's negative where they overlap, and isn't given where the carriers are clearly free or a band is partly filled. "], "members": [{"member": "1.56% of the In sites (4.8×10²⁰ cm⁻³)", "note": "It takes the site In 24d, beside 6 O. Another site or form lies close, and the other methods might prefer it. ", "r²SCAN": 1.701, "TASK": 2.714, "LAK": 1.965}, {"member": "3.12% of the In sites (9.5×10²⁰ cm⁻³)", "note": "It takes the site In 24d, beside 6 O. Another site or form lies close, and the other methods might prefer it. ", "HSE06": 2.701, "r²SCAN": 1.758, "TASK": 2.771, "LAK": 2.02}, {"member": "6.25% of the In sites (1.9×10²¹ cm⁻³)", "note": "It takes the site In 24d, beside 6 O. Another site or form lies close, and the other methods might prefer it. In r²SCAN, TASK and LAK other states lie between the host's edges, so the cell's own gap is narrower.", "HSE06": 2.832, "r²SCAN": 1.875, "TASK": 2.886, "LAK": 2.133}], "agreement": {"margin": 0.01, "all methods": {"on_each_member's_sign": {"agree": 3, "disagree": 0}, "on_each_pair's_order": {"agree": 3, "disagree": 0}}, "TASK against r²SCAN": {"on_each_member's_sign": {"agree": 3, "disagree": 0}, "on_each_pair's_order": {"agree": 3, "disagree": 0}, "mean_difference": 1.01, "mean_absolute_difference_as_percent_of_the_mean_size": 56.9, "mean_absolute_difference_in_changes_between_members_as_percent_of_their_mean_size": 1.1}, "LAK against r²SCAN": {"on_each_member's_sign": {"agree": 3, "disagree": 0}, "on_each_pair's_order": {"agree": 3, "disagree": 0}, "mean_difference": 0.261, "mean_absolute_difference_as_percent_of_the_mean_size": 14.7, "mean_absolute_difference_in_changes_between_members_as_percent_of_their_mean_size": 3.4}, "HSE06 against r²SCAN": {"on_each_member's_sign": {"agree": 2, "disagree": 0}, "on_each_pair's_order": {"agree": 1, "disagree": 0}, "mean_difference": 0.95, "mean_absolute_difference_as_percent_of_the_mean_size": 52.3, "mean_absolute_difference_in_changes_between_members_as_percent_of_their_mean_size": 12.0}}}, {"quantity": "the change in the gap between the host's band edges, at the undoped lattice, in eV", "methods_and_checks": ["Plane-wave PAW calculations in VASP 6.6.1 (our patched build) of ordered supercells with the undoped lattice, on r²SCAN's structures (with rVV10 in a layered host), with no spin–orbit coupling. Our own script unfolds their bands onto the host's. None of these functionals has the carriers' dynamical screening, which narrows a real doped crystal's gap, and only the hybrid has part of their exchange. The gap's narrowing by carriers missed our check: for Si in β-Ga₂O₃ and Zn in GaAs, HSE06 gave only about 12% of that inferred from measurements, and the meta-GGAs about 5%. For 11 isovalent dopants in tetrahedral hosts and In₂O₃, HSE06's change of gap, with the lattice free, always had the measured sign, and a median error of 0.02 eV, or 18% (15 to 34% in the meta-GGAs). It missed our check on the differences between one host's dopants. The array's shape matters. For 147 dopants in two shapes of cell, scaled to one concentration, r²SCAN's change of gap differed by a median of 0.012 eV (28% of it), and for one in ten by over 0.04 eV, or more than its own size. The edges are the host's own, at 0.19 of the way from Γ to H and at Γ, and each is the mean of any states that the dopant splits, at one k-point of the cell. Its own states, a split-off one or another valley may lie further into the gap."], "members": [{"member": "1.56% of the In sites (4.8×10²⁰ cm⁻³)", "note": "It takes the site In 24d, beside 6 O. Another site or form lies close, and the other methods might prefer it. ", "r²SCAN": 0.068, "TASK": 0.066, "LAK": 0.067}, {"member": "3.12% of the In sites (9.5×10²⁰ cm⁻³)", "note": "It takes the site In 24d, beside 6 O. Another site or form lies close, and the other methods might prefer it. ", "HSE06": 0.134, "r²SCAN": 0.138, "TASK": 0.131, "LAK": 0.136}, {"member": "6.25% of the In sites (1.9×10²¹ cm⁻³)", "note": "It takes the site In 24d, beside 6 O. Another site or form lies close, and the other methods might prefer it. In r²SCAN, TASK and LAK other states lie between the host's edges, so the cell's own gap is narrower.", "HSE06": 0.289, "r²SCAN": 0.293, "TASK": 0.295, "LAK": 0.29}], "agreement": {"margin": 0.01, "all methods": {"on_each_member's_sign": {"agree": 3, "disagree": 0}, "on_each_pair's_order": {"agree": 3, "disagree": 0}}, "TASK against r²SCAN": {"on_each_member's_sign": {"agree": 3, "disagree": 0}, "on_each_pair's_order": {"agree": 3, "disagree": 0}, "mean_difference": -0.00233, "mean_absolute_difference_as_percent_of_the_mean_size": 2.2, "mean_absolute_difference_in_changes_between_members_as_percent_of_their_mean_size": 4.0}, "LAK against r²SCAN": {"on_each_member's_sign": {"agree": 3, "disagree": 0}, "on_each_pair's_order": {"agree": 3, "disagree": 0}, "mean_difference": -0.002, "mean_absolute_difference_as_percent_of_the_mean_size": 1.2, "mean_absolute_difference_in_changes_between_members_as_percent_of_their_mean_size": 0.9}, "HSE06 against r²SCAN": {"on_each_member's_sign": {"agree": 2, "disagree": 0}, "on_each_pair's_order": {"agree": 1, "disagree": 0}, "mean_difference": -0.004, "mean_absolute_difference_as_percent_of_the_mean_size": 1.9, "mean_absolute_difference_in_changes_between_members_as_percent_of_their_mean_size": 0.0}}}, {"quantity": "the change in the gap once the lattice is free, in eV", "methods_and_checks": ["Plane-wave PAW calculations in VASP 6.6.1 (our patched build) of ordered supercells with the undoped lattice, on r²SCAN's structures (with rVV10 in a layered host), with no spin–orbit coupling. Our own script unfolds their bands onto the host's. None of these functionals has the carriers' dynamical screening, which narrows a real doped crystal's gap, and only the hybrid has part of their exchange. The gap's narrowing by carriers missed our check: for Si in β-Ga₂O₃ and Zn in GaAs, HSE06 gave only about 12% of that inferred from measurements, and the meta-GGAs about 5%. For 11 isovalent dopants in tetrahedral hosts and In₂O₃, HSE06's change of gap, with the lattice free, always had the measured sign, and a median error of 0.02 eV, or 18% (15 to 34% in the meta-GGAs). It missed our check on the differences between one host's dopants. The array's shape matters. For 147 dopants in two shapes of cell, scaled to one concentration, r²SCAN's change of gap differed by a median of 0.012 eV (28% of it), and for one in ten by over 0.04 eV, or more than its own size. The edges are the host's own, at 0.19 of the way from Γ to H and at Γ, and each is the mean of any states that the dopant splits, at one k-point of the cell. Its own states, a split-off one or another valley may lie further into the gap. To that is added the undoped host's change of gap, in r²SCAN, under the strain that would free the doped cell."], "members": [{"member": "1.56% of the In sites (4.8×10²⁰ cm⁻³)", "note": "It takes the site In 24d, beside 6 O. Another site or form lies close, and the other methods might prefer it. ", "r²SCAN": 0.035, "TASK": 0.033, "LAK": 0.034}, {"member": "3.12% of the In sites (9.5×10²⁰ cm⁻³)", "note": "It takes the site In 24d, beside 6 O. Another site or form lies close, and the other methods might prefer it. ", "HSE06": 0.069, "r²SCAN": 0.072, "TASK": 0.066, "LAK": 0.071}, {"member": "6.25% of the In sites (1.9×10²¹ cm⁻³)", "note": "It takes the site In 24d, beside 6 O. Another site or form lies close, and the other methods might prefer it. In r²SCAN, TASK and LAK other states lie between the host's edges, so the cell's own gap is narrower.", "HSE06": 0.158, "r²SCAN": 0.162, "TASK": 0.164, "LAK": 0.159}], "agreement": {"margin": 0.01, "all methods": {"on_each_member's_sign": {"agree": 3, "disagree": 0}, "on_each_pair's_order": {"agree": 3, "disagree": 0}}, "TASK against r²SCAN": {"on_each_member's_sign": {"agree": 3, "disagree": 0}, "on_each_pair's_order": {"agree": 3, "disagree": 0}, "mean_difference": -0.002, "mean_absolute_difference_as_percent_of_the_mean_size": 3.7, "mean_absolute_difference_in_changes_between_members_as_percent_of_their_mean_size": 6.3}, "LAK against r²SCAN": {"on_each_member's_sign": {"agree": 3, "disagree": 0}, "on_each_pair's_order": {"agree": 3, "disagree": 0}, "mean_difference": -0.00167, "mean_absolute_difference_as_percent_of_the_mean_size": 1.9, "mean_absolute_difference_in_changes_between_members_as_percent_of_their_mean_size": 1.6}, "HSE06 against r²SCAN": {"on_each_member's_sign": {"agree": 2, "disagree": 0}, "on_each_pair's_order": {"agree": 1, "disagree": 0}, "mean_difference": -0.0035, "mean_absolute_difference_as_percent_of_the_mean_size": 3.0, "mean_absolute_difference_in_changes_between_members_as_percent_of_their_mean_size": 1.1}}}, {"quantity": "the lattice's mean linear strain over the dopants' density, in Å³", "methods_and_checks": ["r²SCAN in VASP 6.6.1 (our patched build): the stress of an ordered supercell, relaxed at the undoped lattice, over the host's stiffness. Against measured lattices, for 17 dopants in Si, Ge, diamond, GaAs, GaSb and two oxides, the median error in the strain over the dopants' density was 0.25 Å³, or 9%, with every sign right, which passed our check. In those oxides, Nb's in SrTiO₃ was 1% too large, and Sn's in In₂O₃ 37% too small. It has no layered host."], "members": [{"member": "1.56% of the In sites (4.8×10²⁰ cm⁻³)", "note": "It takes the site In 24d, beside 6 O. Another site or form lies close, and the other methods might prefer it. ", "r²SCAN": 4.02}, {"member": "3.12% of the In sites (9.5×10²⁰ cm⁻³)", "note": "It takes the site In 24d, beside 6 O. Another site or form lies close, and the other methods might prefer it. ", "r²SCAN": 4.03}, {"member": "6.25% of the In sites (1.9×10²¹ cm⁻³)", "note": "It takes the site In 24d, beside 6 O. Another site or form lies close, and the other methods might prefer it. In r²SCAN, TASK and LAK other states lie between the host's edges, so the cell's own gap is narrower.", "r²SCAN": 4.03}]}]}